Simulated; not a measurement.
{"title": "On bare bixbyite Sc₂O₃(111), one Sc atom takes 2 acac", "sort": "removal by an acid", "process": "A model of a step in thermal atomic layer etching. Materials and reagents are varied systematically, so this pair needn't be a known or workable etch.", "surface": "bare bixbyite Sc₂O₃(111). The reacting atom is one of the top Sc atoms, chosen for its low coordination. It starts with 5 O as neighbours.", "notation": "Each energy is that of its equation's right side less the left, so it's negative where energy is released. What isn't in square brackets is a gas. acac is acetylacetonate.", "series": [{"series": "On oxides, a metal atom takes 2 acac", "what_changes": "the surface", "here": "bare bixbyite Sc₂O₃(111)"}, {"series": "On the (111) face of a bixbyite oxide, a metal atom takes 2 acac", "what_changes": "the compound", "here": "Sc₂O₃"}, {"series": "On bare bixbyite Sc₂O₃(111), one Sc atom takes 2 of an anionic ligand", "what_changes": "the ligand", "here": "acac"}, {"series": "On bare bixbyite Sc₂O₃(111), one Sc atom takes one acac after another", "what_changes": "their number", "here": 2}], "method": {"slab": "The slab was cut from the crystal, at r²SCAN+rVV10's lattice, as a stoichiometric and nonpolar one whose ending the learned potential PET-MAD chose. Both its sides were relaxed in r²SCAN+rVV10 before its lowest atoms were held. For this record DFT relaxed all but the 34 held atoms of the slab's 120 (Sc₄₈O₇₂), in a periodic cell of 13.88 by 13.88 Å at 60° (1.67 nm²) that is 27.5 Å high.", "dft": "Plane-wave PAW DFT in our DFT code, with a cutoff of 570 eV (around which the plane waves fade out), the Γ point alone, Gaussian smearing of 0.02 eV and a dipole correction. Each gas is one molecule in a box, at the same cutoff. Structures were converged on r²SCAN+rVV10's own forces, to 0.03 eV/Å unless a doubt says otherwise, by our optimiser, in which a learned potential only chooses the next point. Each energy is then a single point with a search for lower electronic states, magnetic ones included. The values in HSE06-D3(BJ), rev-vdW-DF2, RPBE and ωB97M-V are such single points on r²SCAN+rVV10's structures, and not those methods' own minima or saddles. RPBE has no dispersion term, so can put a state that dispersion binds, as it does a large adsorbed molecule, far too high.", "search": "Each changed surface was searched with the potential PET-MAD-S 1.6, learned from r²SCAN without spin, with D3(BJ) added, in 528 to 624 relaxations from random starts, short hot dynamics, ligands placed anew, hops of anions and hops of protons. Only forms in which every ligand is whole and bonded to the reacting atom, and no other metal atom has moved by over 1.6 Å, were counted. Those counts include a deeper search, from new starts and with more moves of anions, for the surface with 1 acac on its Sc atom and 1 H on its O atoms and the surface with 2 acac on its Sc atom and 2 H on its O atoms. For the surface with 2 acac on its Sc atom and 2 H on its O atoms, DFT also relaxed a form that was found from another start. More starts were then made from these states' forms and their relatives' (with other ligands, or more or fewer, on this slab or a like one), and most were first relaxed and ranked with a second learned potential. Such a start led DFT to the given form of [the surface with 2 acac on its Sc atom and 2 H on its O atoms]. This record's counts and times leave out that ranking, and the starts that weren't kept. Molecules' shapes and spins were searched with the learned potential OrbMol-v2. DFT relaxed the lowest one or few of each, and its own lowest is given. A lower form may exist."}, "known_errors": ["This sort missed our check against whether acetylacetone etches oxide powders continuously, a little or not at all, which tests only an order. Over 9 cases, the energy of an atom's whole removal from one flat face in r²SCAN+rVV10 put 7 of 20 like pairs (35%) in the measured order, where the mark was 75% and chance gives 50%. So these energies alone don't tell which oxides an acid etches. No other acid was tested. Split afterwards, 4 of 6 pairs of one valence were right, but only 3 of the other 14. The likely reason is that these energies lack the entropy of the gas that is used up, and so favour a metal that takes more ligands.", "A search with twice the effort and another seed led DFT to a form of one of the changed surfaces over 0.1 eV lower in 11 of 46 repeated cases (by up to 1.33 eV). Those repeats were made without any deeper search. On halides, slabs with 1.5 to 2.1 times the atoms changed 12 cases' energies by 0.076 eV on average (2.1% of their mean size), and by at most 0.22. VASP, on the same structures and where it found the same total moments, changed 26 cases' energies by 0.035 eV on average (1.3% of their mean size), and by at most 0.18. A finer k-mesh changed 24 cases' energies by 0.007 eV on average (0.2% of their mean size), and by at most 0.08.", "With two or more ligands on the atom, one search alone can miss a far lower form. ", "Molecules and crystals passed our check of the changes between like cases, against measured or tabulated enthalpies, which include the vibrations that these energies lack. r²SCAN+rVV10's mean errors, with their shares of the enthalpies' mean size, were 0.17 eV (5%) for 19 sublimations of halides, 0.10 eV (9%) for 13 gaseous dimers and adducts, 0.31 eV (33%) for 9 gas reactions that each exchange two to four F for Cl (half of it from InF₃ alone) and 0.33 eV (35%) for 4 reactions that form gaseous acetylacetonates. In the first two groups its values mostly lie above the enthalpies. On r²SCAN+rVV10's structures the four shares were 4, 8, 50 and 52% in HSE06-D3(BJ); 11, 10, 39 and 46% in rev-vdW-DF2; 43, 42, 41 and 53% in RPBE; 4, 5, 35 and 24% in ωB97M-V.", "Energies are electronic ones, extrapolated to no smearing, with no zero-point, thermal or entropy terms and no spin–orbit coupling. They hold for this slab and coverage, and the slab's size wasn't varied for this case.", "These are differences between minima. No barrier was calculated, nor any decomposition of the ligands, and each gas is the one written molecule, though some would condense or form larger ones."], "values": [{"quantity": "energy to take up the last ligand from its acid", "definition": "[the surface with 1 acac on its Sc atom and 1 H on its O atoms] + Hacac → [the surface with 2 acac on its Sc atom and 2 H on its O atoms]", "eV": {"r²SCAN+rVV10": -1.9, "HSE06-D3(BJ)": -2.03, "rev-vdW-DF2": -1.47, "RPBE": 0.0, "ωB97M-V": -2.06}, "agreement": "The 4 methods with dispersion agree on the sign, and span 0.59 eV, or 31% of r²SCAN+rVV10's value."}], "notes": ["In the search for the surface with 1 acac on its Sc atom and 1 H on its O atoms, DFT met a form 0.17 eV lower in which a ligand was no longer bonded to the reacting atom. That form was passed over, so the state may be metastable.", "With 1 acac, 1 of the surface's own O has changed site. That state's energy includes this, on which the methods can differ much.", "In the search for the surface with 2 acac on its Sc atom and 2 H on its O atoms, the learned potential met a form 0.55 eV below the given one, in which a ligand was no longer bonded to the reacting atom, and which DFT didn't calculate. That form was passed over, so the state may be metastable.", "With 2 acac, 1 of the surface's own O has changed site. That state's energy includes this, on which the methods can differ much.", "With 2 acac, a ligand is mainly bonded to a neighbouring Sc atom."], "states": {"about": "All of these are r²SCAN+rVV10's, unless a key names another method. An atom's number is its place in the cell, and a bonded neighbour is any atom within about 1.3 times the sum of the covalent radii. A slab's gap and edges are those of the whole thin slab at its k-points, surface states and underside included, so they aren't the material's own. The dipole is the whole cell's, and is positive where its positive end is on top. Numbers differ from state to state. Positions are those of the reacting atom, its ligands and their bonded neighbours, or of the atoms around a vacancy, with the vacuum along +z.", "each": [{"state": "the starting surface", "formula": "Sc₄₈O₇₂", "bonded_neighbours_Å": {"Sc23": "O100 2.03, O74 2.04, O104 2.08, O101 2.09, O83 2.23"}, "bonds_that_tie_it_to_the_surface_Å": {"Sc23": [2.03, 2.04, 2.08, 2.09, 2.23]}, "bader_charges_e": {"Sc23": 2.08}, "gap_eV": {"r²SCAN+rVV10": 4.13, "HSE06-D3(BJ)": 5.11}, "band_edges_from_the_vacuum_eV": {"r²SCAN+rVV10": {"highest_filled": -6.4, "lowest_empty": -2.27}, "HSE06-D3(BJ)": {"highest_filled": -7.08, "lowest_empty": -1.97}}, "dipole_e_Å": 0.0, "positions_Å": "Sc23 18.87 11.12 12.78; O74 19.23 11.01 10.78; O83 17.01 12.08 12.01; O100 17.41 9.79 13.26; O101 19.23 13.15 13.15; O104 20.63 10.08 13.15"}, {"state": "the surface with 1 acac on its Sc atom and 1 H on its O atoms", "formula": "Sc₄₈C₅H₈O₇₄", "other_starts_relaxed_by_dft_lie_higher_by_eV": [0.19, 0.25], "bonded_neighbours_Å": {"Sc23": "O101 1.97, O74 2.00, O104 2.06, O83 2.13, O128 2.38", "H121": "O100 0.96"}, "bonds_that_tie_it_to_the_surface_Å": {"Sc23": [1.97, 2.0, 2.06, 2.13]}, "ligands'_bonds_to_metal_atoms_Å": ["acac: O122–Sc22 2.36, O122–Sc27 2.52, O128–Sc20 2.47, O128–Sc22 2.31, O128–Sc23 2.38"], "rise_from_its_starting_place_Å": -0.06, "bader_charges_e": {"Sc23": 2.06, "O122": -1.29, "O128": -1.33, "sum over the ligands": -0.82}, "gap_eV": {"r²SCAN+rVV10": 2.76, "HSE06-D3(BJ)": 3.77}, "dipole_e_Å": 0.71}, {"state": "the surface with 2 acac on its Sc atom and 2 H on its O atoms", "formula": "Sc₄₈C₁₀H₁₆O₇₆", "other_starts_relaxed_by_dft_lie_higher_by_eV": [0.15, 0.31, 0.37, 0.43, 1.01], "bonded_neighbours_Å": {"Sc23": "O100 2.03, O83 2.05, O101 2.05, O74 2.09, O137 2.21, O129 2.60", "H121": "O104 0.96", "H122": "O99 0.96"}, "bonds_that_tie_it_to_the_surface_Å": {"Sc23": [2.03, 2.05, 2.05, 2.09]}, "ligands'_bonds_to_metal_atoms_Å": ["acac: O123–Sc37 2.18, O129–Sc23 2.60, O129–Sc37 2.53, O129–Sc43 2.31", "acac: O137–Sc23 2.21, O143–Sc27 2.11"], "rise_from_its_starting_place_Å": 0.11, "bader_charges_e": {"Sc23": 2.09, "O123": -1.29, "O129": -1.32, "O137": -1.27, "O143": -1.27, "sum over the ligands": -1.61}, "gap_eV": {"r²SCAN+rVV10": 2.76, "HSE06-D3(BJ)": 3.74}, "band_edges_from_the_vacuum_eV": {"r²SCAN+rVV10": {"highest_filled": -5.39, "lowest_empty": -2.64}, "HSE06-D3(BJ)": {"highest_filled": -6.03, "lowest_empty": -2.29}}, "dipole_e_Å": 0.94, "positions_Å": "Sc22 15.56 10.59 12.72; Sc23 18.68 11.25 12.89; Sc27 17.39 14.09 12.72; Sc37 20.86 7.85 12.62; Sc43 22.74 10.88 12.73; O74 19.30 10.98 10.91; O83 16.99 12.05 12.05; O99 15.54 7.06 13.74; O100 17.39 9.70 13.13; O101 19.24 13.21 13.06; O104 23.85 15.90 14.00; H121 23.97 15.91 14.95; H122 15.64 7.25 14.68; O123 22.15 7.52 14.34; C124 22.25 8.05 15.48; C125 23.10 7.31 16.48; C126 21.70 9.29 15.86; C127 21.13 10.27 15.05; C128 21.00 11.64 15.64; O129 20.84 10.11 13.77; H130 22.71 6.29 16.58; H131 23.15 7.79 17.45; H132 24.11 7.21 16.07; H133 21.90 9.61 16.87; H134 20.35 12.28 15.05; H135 21.99 12.09 15.67; H136 20.61 11.58 16.65; O137 18.24 11.33 15.05; C138 17.18 10.82 15.50; C139 17.30 9.51 16.22; C140 15.90 11.43 15.39; C141 15.69 12.78 15.06; C142 14.32 13.35 15.34; O143 16.56 13.56 14.58; H144 17.86 9.67 17.15; H145 16.33 9.08 16.47; H146 17.88 8.82 15.59; H147 15.06 10.89 15.81; H148 14.23 14.34 14.86; H149 13.51 12.69 15.03; H150 14.20 13.51 16.42"}, {"state": "Hacac", "formula": "C₅H₈O₂", "bonded_neighbours_Å": {"H1": "O8 1.03"}, "bader_charges_e": {"H1": 0.65, "O8": -1.2}}]}, "run_times": ["r²SCAN+rVV10 relaxation in our DFT code, with the learned potential PET-MAD choosing the steps, 12 runs (120 to 150 atoms): 40 to 248 s each on 16 vCPUs (AMD EPYC, AMD EPYC 9755, Intel Xeon).", "r²SCAN+rVV10 single point in our DFT code, with a search for lower electronic states, 12 runs (120 to 150 atoms): 96 to 581 s each on 16 vCPUs (AMD EPYC, AMD EPYC 9755, Intel Xeon, Intel Xeon 6975P-C).", "search for low forms with the learned potential PET-MAD and D3(BJ), 6 runs (122 to 150 atoms): 2,216 to 8,192 s each on 16 vCPUs (AMD EPYC).", "search for low forms with the learned potential PET-MAD and D3(BJ) (120 atoms): 2,030 s on 32 vCPUs (Intel Xeon).", "rev-vdW-DF2 single point in our DFT code, with a search for lower electronic states, 3 runs (120 to 150 atoms): 44 to 175 s each on 16 vCPUs (AMD EPYC, AMD EPYC 9755).", "RPBE single point in our DFT code, with a search for lower electronic states, 3 runs (120 to 150 atoms): 34 to 144 s each on 16 vCPUs (AMD EPYC, AMD EPYC 9755, Intel Xeon).", "HSE06-D3(BJ) single point in our DFT code, with a search for lower electronic states (120 atoms): 22 s on one H200.", "ωB97M-V single point in our DFT code, with a search for lower electronic states (120 atoms): 44 s on one H200.", "HSE06-D3(BJ) single point in our DFT code, with a search for lower electronic states, 2 runs (135 to 150 atoms): 23 s each on one H100.", "ωB97M-V single point in our DFT code, with a search for lower electronic states, 2 runs (135 to 150 atoms): 54 to 56 s each on one H100.", "search for a molecule's low forms with the learned potential OrbMol-v2 (15 atoms): 105 s on 8 vCPUs (AMD EPYC).", "r²SCAN+rVV10 relaxation of a molecule in our DFT code, with the learned potential OrbMol-v2 choosing the steps (15 atoms): 28 s on 16 vCPUs (AMD EPYC).", "r²SCAN+rVV10 single point of a molecule in our DFT code, with a search for lower electronic states (15 atoms): 48 s on 8 vCPUs (AMD EPYC).", "rev-vdW-DF2 single point of a molecule in our DFT code, with a search for lower electronic states (15 atoms): 30 s on 8 vCPUs (AMD EPYC).", "RPBE single point of a molecule in our DFT code, with a search for lower electronic states (15 atoms): 18 s on 8 vCPUs (AMD EPYC).", "HSE06-D3(BJ) single point of a molecule in our DFT code, with a search for lower electronic states (15 atoms): 13 s on one H200.", "ωB97M-V single point of a molecule in our DFT code, with a search for lower electronic states (15 atoms): 21 s on one H200."]}